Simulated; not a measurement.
{"formula": "Pd4CuAu4", "space_group": "I4/mmm", "property": "Bader charges", "method": {"name": "r²SCAN, with Bader's analysis of the density", "program": "our DFT code", "known_error": "In our tests on over 100 crystals, our DFT code's and VASP's mean charges of an element differed by 0.01 e in the median, and by about 0.3 e at most, in perchlorates, where our DFT code's match a calculation with all the electrons."}, "notes": ["A Bader charge is not an oxidation state: in a salt it's usually smaller, and in an alloy it also counts how the atoms share the space.", "Our own script averages the atoms' charges, and gives any maximum of the density on a bond between two like atoms of a non-metal or metalloid to those atoms.", "Electrons between the atoms, as in an electride, count as an atom's unless the density has a maximum there.", "The values leave out spin–orbit coupling."], "values": {"mean_charges_e": {"Pd": 0.02, "Cu": 0.43, "Au": -0.13}, "mean_basin_volumes_Å3": {"Pd": 15.2, "Cu": 11.3, "Au": 17.3}}, "structure": {"cell": {"a": 8.448, "c": 3.959}, "sites": [["Pd", "8i", 0.3335, 0, 0], ["Cu", "2a", 0, 0, 0], ["Au", "8h", 0.3355, 0.3355, 0]], "relaxed_in": "r²SCAN", "starting_structure": "a calculated one from the Alexandria database"}, "ground_state": {"method": "r²SCAN", "program": "our DFT code", "energy_above_hull_meV_per_atom": 28, "magnetic_order": "none"}, "run_times": {"this_property": ["Our DFT code, r²SCAN single point with Bader charges (9 atoms, 648 k-points): 32 s on 4 vCPUs (AMD EPYC)."]}}